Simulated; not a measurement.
{"formula": "LaCuTa2O7Cl", "space_group": "P4/mmm", "property": "dielectric response", "method": {"name": "r²SCAN finite displacements for the vibrations and the Born charges, by forces and Berry phases, and HSE06 perturbation theory for the electronic permittivity, at 0 K, in its magnetic order and averaged over that order's domains", "program": "dft", "known_error": "In our tests of this method on magnetic insulators in which HSE06 gave a value, most of them with a U, the electronic permittivity was typically 5% from the measured one (12 crystals, whose mean errors reached 10%), and the static one typically 7% (15, many measured at room temperature, whose mean errors reached 21%)."}, "notes": ["Perturbation theory here doesn't take r²SCAN with spin, so the electronic permittivity is HSE06's, on the same structure.", "The indices and the reflectance, at normal incidence, hold well below the gap and above the vibrations, and the polarisability is by Clausius and Mossotti's relation. A single permittivity is a mean over directions, and the single index and the reflectance follow from the mean electronic permittivity. The principal indices are listed lowest first, and the birefringence is their spread.", "Tensors have x along a and y in the plane of a and b, and a Born tensor is that of the atom at its site's listed position, with a row for each direction of the field. An element's sites are numbered in the structure's order.", "The listed frequencies are harmonic, at Γ and transverse, with each degenerate set given once, and a negative one is imaginary. Stability away from Γ wasn't calculated.", "The values leave out spin–orbit coupling.", "The remaining notes are on the crystal's structure and ground state.", "r²SCAN can choose the wrong magnetic order, or give one to a crystal that really has none."], "caution": "Some of these results are doubtful; see the notes after them.", "structure": {"cell": {"a": 3.868, "c": 11.735}, "sites": [["La", "1a", 0, 0, 0], ["Cu", "1d", 0.5, 0.5, 0.5], ["Ta", "2h", 0.5, 0.5, 0.1931], ["O", "1c", 0.5, 0.5, 0], ["O", "2h", 0.5, 0.5, 0.3449], ["O", "4i", 0, 0.5, 0.1559], ["Cl", "1b", 0, 0, 0.5]], "relaxed_in": "r²SCAN", "starting_structure": "a calculated one from the Materials Project"}, "values": {"static_permittivity": null, "electronic_permittivity": 4.28, "ionic_permittivity": null, "refractive_index": 2.07, "principal_refractive_indices": [2.037, 2.086, 2.086], "birefringence": 0.049, "reflectance_below_the_gap": 0.121, "electronic_polarisability_Å3_per_formula_unit": 21.9, "static_permittivity_tensor": null, "electronic_permittivity_tensor": [[4.35, 0, 0], [0, 4.35, 0], [0, 0, 4.15]], "born_charges_e": [{"site": "La", "mean": 4.2, "tensor": [[4.45, 0, 0], [0, 4.45, 0], [0, 0, 3.68]]}, {"site": "Cu", "mean": 2.71, "tensor": [[2.59, 0, 0], [0, 2.59, 0], [0, 0, 2.94]]}, {"site": "Ta", "mean": 6.53, "tensor": [[6.7, 0, 0], [0, 6.7, 0], [0, 0, 6.19]]}, {"site": "O1", "mean": -2.93, "tensor": [[-2.62, 0, 0], [0, -2.62, 0], [0, 0, -3.54]]}, {"site": "O2", "mean": -2.02, "tensor": [[-0.89, 0, 0], [0, -0.89, 0], [0, 0, -4.28]]}, {"site": "O3", "mean": -2.87, "tensor": [[-5.09, 0, 0], [0, -1.91, 0], [0, 0, -1.59]]}, {"site": "Cl", "mean": -1.53, "tensor": [[-2.03, 0, 0], [0, -2.03, 0], [0, 0, -0.52]]}], "infrared_active_frequencies_cm-1": [-86, 69, 92, 114, 167, 203, 265, 292, 334, 417, 519, 650, 976], "permittivity_that_each_adds": null, "other_optical_frequencies_cm-1": [87, 161, 223, 246, 302, 329, 475, 640, 1030], "highest_polar_longitudinal_frequency_cm-1": 1056}, "ground_state": {"method": "r²SCAN", "program": "dft", "energy_above_hull_meV_per_atom": 56, "magnetic_order": "antiferromagnetic"}, "notes_on_the_results": {"notes": ["The static permittivity is too unsure to count as a result. A vibration at Γ is imaginary, at 86i cm⁻¹, so in r²SCAN the crystal would distort, unless zero-point motion or heat holds it. The ions' response holds only at a minimum. Moving the atoms along the vibration at 86i cm⁻¹ would lower the space group to Amm2 or Pmm2, or further, depending on how its components are combined. From the electrons and the real vibrations alone, the static permittivity would be 33.2 in the plane of a and b and 9.20 along c, with a mean of 25.2. That leaves out a polar vibration that came out imaginary or at zero, so a real crystal's value may be far higher for a field along that vibration's dipole.", "The lowest optical vibration's kinetic energy is 51% Cl and 49% Cu, and the highest one's 95% O.", "Where the gap without exact exchange is narrow or closed, as it is here, HSE06's electronic permittivity can be far off.", "Whether it has a gap depends on its magnetic state, since it is a metal in at least one other that was tried.", "The structure's symmetry forbids piezoelectricity.", "For comparison, the crystal was relaxed again and calculated wholly in PBEsol, with a U of 7 eV on Cu. Its volume there is 0.6% smaller. Its gap on the k-mesh is then 1.20 eV. That gives a mean electronic permittivity of 5.59 and no firm static one, with the lowest vibration at 104i cm⁻¹. That relaxation, and any run in PBEsol with phonons or Berry phases, count in this record's times, but not in its values.", "The remaining notes are on the crystal's structure and ground state.", "Without a U, the gap in r²SCAN of a compound with moments on an open d shell can be several times too narrow."]}, "run_times": {"this_property": ["r²SCAN finite-difference Γ-point phonons with their ground state (24 atoms, 60 k-points, spin-polarised): 4.5 min on 16 vCPUs (AMD EPYC).", "r²SCAN single point with Berry-phase polarisation, 21 runs (24 atoms, 250 k-points, spin-polarised): 29 s to 2.1 min each on 16 vCPUs, summing to 26 min.", "HSE06 single point (24 atoms, 24 k-points, spin-polarised): 43 s on 16 vCPUs (AMD EPYC).", "HSE06 DFPT permittivity and Born charges with their ground state (24 atoms, 24 k-points, further k-points of its own for the field's response, spin-polarised): 6.3 min on 32 vCPUs (AMD EPYC).", "PBEsol+U single point, 4 runs (24 atoms, spin-polarised): from 11 s (18 k-points, light settings) to 20 s (24 k-points) on 4 vCPUs (AMD EPYC), summing to 57 s.", "PBEsol+U single point (24 atoms, 120 k-points, spin-polarised): 14 s on 16 vCPUs (AMD EPYC).", "PBEsol+U search for the lowest filling of the orbitals, 2 runs (24 atoms, 12 k-points, spin-polarised, light settings): 9 to 31 s each on 4 vCPUs (AMD EPYC).", "PBEsol+U relaxation (24 atoms, 24 k-points, spin-polarised, 5 steps): 15 s on 16 vCPUs (AMD EPYC).", "PBEsol+U single point with band energies, 3 runs (24 atoms, 120 k-points, spin-polarised): from 15 s (bands at 7 k-points) to 21 s (bands at 40 k-points) on 16 vCPUs (AMD EPYC), summing to 54 s.", "PBEsol+U DFPT Γ-point phonons, permittivity and Born charges with their ground state (24 atoms, 60 k-points, further k-points of its own for the field's response, spin-polarised): 3.8 min on 16 vCPUs (Intel Xeon).", "Together these used 13 vCPU-hours."]}}